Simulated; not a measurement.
{"formula": "La4As2O3S6", "space_group": "Iba2", "property": "Bader charges", "method": {"name": "r²SCAN, with Bader's analysis of the density", "program": "our DFT code", "known_error": "In our tests on over 100 crystals, our DFT code's and VASP's mean charges of an element differed by 0.01 e in the median, and by about 0.3 e at most, in perchlorates, where our DFT code's match a calculation with all the electrons."}, "notes": ["Sites are numbered by element in the order of the structure's list, and are given only where an element's atoms differ by 0.05 e or more.", "A Bader charge is not an oxidation state: in a salt it's usually smaller, and in an alloy it also counts how the atoms share the space.", "Our own script averages the atoms' charges, and gives any maximum of the density on a bond between two like atoms of a non-metal or metalloid to those atoms.", "The remaining notes are on the crystal's structure and ground state.", "The gap in r²SCAN is typically 20 to 30% too narrow, by our tests."], "values": {"mean_charges_e": {"La": 2.05, "As": 0.91, "O": -1.34, "S": -1.0}, "charges_of_unlike_sites_e": {"La1": 2.08, "La2": 2.03, "S1": -1.05, "S2": -0.94, "S3": -1.02}, "mean_basin_volumes_Å3": {"La": 19.8, "As": 23.5, "O": 12.9, "S": 28.9}}, "structure": {"cell": {"a": 12.142, "b": 19.193, "c": 5.887}, "sites": [["La", "8c", 0.101, 0.0745, 0.0004], ["La", "8c", 0.1082, 0.2212, 0.5], ["As", "8c", 0.1259, 0.3939, 0.1117], ["O", "4a", 0, 0, 0.2569], ["O", "8c", 0.0004, 0.1559, 0.7553], ["S", "8c", 0.1325, 0.2784, 0.0021], ["S", "8c", 0.1605, 0.3757, 0.48], ["S", "8c", 0.202, 0.0758, 0.4996]], "relaxed_in": "r²SCAN", "starting_structure": "a calculated one from the Materials Project"}, "ground_state": {"method": "r²SCAN", "program": "our DFT code", "energy_above_hull_meV_per_atom": 0, "magnetic_order": "none"}, "run_times": {"this_property": ["Our DFT code, r²SCAN single point with Bader charges (30 atoms, 81 k-points): 46 s on 16 vCPUs (AMD EPYC)."]}}